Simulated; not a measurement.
{"formula": "Ba3CuGa2", "space_group": "C2/c", "property": "Bader charges", "method": {"name": "r²SCAN, with Bader's analysis of the density", "program": "our DFT code", "known_error": "In our tests on over 100 crystals, our DFT code's and VASP's mean charges of an element differed by 0.01 e in the median, and by about 0.3 e at most, in perchlorates, where our DFT code's match a calculation with all the electrons."}, "notes": ["A Bader charge is not an oxidation state: in a salt it's usually smaller, and in an alloy it also counts how the atoms share the space.", "Our own script averages the atoms' charges, and gives any maximum of the density on a bond between two like atoms of a non-metal or metalloid to those atoms.", "Electrons between the atoms, as in an electride, count as an atom's unless the density has a maximum there."], "structure": {"cell": {"a": 10.624, "b": 10.839, "c": 7.072, "beta": 100.94}, "sites": [["Ba", "4e", 0, 0.0911, 0.25], ["Ba", "8f", 0.1619, 0.3982, 0.0723], ["Cu", "4e", 0, 0.7862, 0.25], ["Ga", "8f", 0.1651, 0.2865, 0.5873]], "relaxed_in": "r²SCAN", "starting_structure": "a calculated one from the Alexandria database"}, "values": {"mean_charges_e": {"Ba": 1.02, "Cu": -0.93, "Ga": -1.06}, "mean_basin_volumes_Å3": {"Ba": 33.9, "Cu": 28.9, "Ga": 34.7}}, "ground_state": {"method": "r²SCAN", "program": "our DFT code", "energy_above_hull_meV_per_atom": 27, "magnetic_order": "none"}, "run_times": {"this_property": ["Our DFT code, r²SCAN single point with Bader charges (12 atoms, 240 k-points): 20 s on 16 vCPUs (AMD EPYC)."]}}